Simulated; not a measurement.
{"formula": "U2CoC2H", "space_group": "Immm", "property": "electric field gradients and quadrupole couplings", "method": {"name": "r²SCAN", "program": "dft", "known_error": "In our tests on 74 crystals, none a known magnet or with a U, 83 quadrupole couplings lay typically 10% from the measured ones, but small ones can be far off, and in four salts with nearly degenerate d orbitals Fe's Mössbauer splittings were mostly 1.6 to 3 times too large."}, "notes": ["The gradients are for atoms at rest. Vzz is the tensor's principal value of largest size. A coupling is the size of eQVzz/h, for the isotope's tabulated quadrupole moment Q (Stone, IAEA, INDC(NDS)-0833, 2021).", "Spin–orbit coupling is left out, which can move the gradients at and beside U. In our tests it moved some heavy elements' by next to nothing, and Bi's in Bi₂Se₃ by over half.", "The gradients are those of the magnetic state, whose order, uneven filling of the orbitals or slight distortion can give a site a gradient or an asymmetry that the structure's symmetry forbids. Where it makes a site's atoms differ, the largest is given. An NQR line leaves out the hyperfine field of that order, which would split it.", "Our tests had no ²H. Where water or a CH₃, NH₃ or NH₄ group turns, a measured coupling is an average, and can be far smaller.", "The remaining notes are on the crystal's structure and ground state.", "A partly filled 5f shell has several states in r²SCAN, and a calculation can end in one that is up to 0.1 eV per atom above the lowest, with another gap and another ranking of the magnetic orders. In our tests, r²SCAN's volumes for metals with moments on uranium ran from 4% too small to 7% too large.", "DFT can miss strong correlation in the 5f bands of uranium, so the real states at the Fermi level may be quite different.", "r²SCAN can give a metal moments that are too large, or that the real one lacks, and can choose the wrong order."], "caution": "Some of these results are doubtful; see the notes after them.", "structure": {"cell": {"a": 3.517, "b": 3.587, "c": 11.907}, "sites": [["U", "4i", 0, 0, 0.3562], ["Co", "2a", 0, 0, 0], ["C", "4i", 0, 0, 0.1649], ["H", "2d", 0.5, 0, 0.5]], "relaxed_in": "r²SCAN", "starting_structure": "a calculated one, made by putting other elements into a structure from the Materials Project or the Crystallography Open Database and relaxing it with the learned potential PET-OMat"}, "values": {"sites": {"U": {"Vzz_1e21_V_per_m2": null}, "Co": {"Vzz_1e21_V_per_m2": -10.3, "asymmetry": 0.4, "Vzz_axis": "along c (towards a neighbouring C)", "isotope": "59Co", "quadrupole_coupling_size_MHz": 105, "highest_NQR_line_MHz": 22.1}, "C": {"Vzz_1e21_V_per_m2": -0.17, "asymmetry": 0.19}, "H": {"Vzz_1e21_V_per_m2": 0.18, "asymmetry": 0.01, "isotope": "2H", "quadrupole_coupling_size_MHz": 0.013, "highest_NQR_line_MHz": 0.01}}}, "ground_state": {"method": "r²SCAN", "program": "dft", "energy_above_hull_meV_per_atom": 0, "magnetic_order": "ferrimagnetic"}, "notes_on_the_results": {"notes": ["In 10²¹ V/m², Vzz comes out as +23.9 (asymmetry 0.10) at U. That isn't given as a value, since the f shell may be partly filled, and this calculation can't be relied on for which of its orbitals are filled.", "By Löwdin's projections, Co's d orbitals hold 7.70 electrons, and dxy + dx²−y² − (dxz + dyz)/2 − dz² is +0.12, with z along the axis of Vzz. These counts move charge from anions to cations, so they compare only between sites with like neighbours, and to about 0.03 electron. A positive imbalance makes Vzz more positive, but uneven p orbitals, which aren't counted, often outweigh it.", "At C and H, a coarser mesh of k-points may change the gradient by up to a quarter, or by 0.04 × 10²¹ V/m² where it is small.", "The remaining notes are on the crystal's structure and ground state.", "The ground state's moments on uranium are the spins alone, without the orbital moments that spin–orbit coupling brings. The real moments on uranium, and their order, may be quite different, and in many such metals they vanish.", "Spin–orbit coupling takes the ground state's density of states at the Fermi level from 0.79 to 0.97 per eV per atom. So large a change may come from a sharp peak, and is then unreliable."]}, "run_times": {"this_property": ["r²SCAN single point with electric field gradients, 2 runs (6 atoms, spin-polarised): 89 s (2,688 k-points) and 2.8 min (6,480 k-points) on 16 vCPUs (Intel Xeon).", "r²SCAN single point (6 atoms, 1,176 k-points, spin-polarised): 1.8 min on 4 vCPUs (Intel Xeon).", "Together these used 76 vCPU-minutes."]}}